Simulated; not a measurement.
{"formula": "ZnGa2S4", "space_group": "P-42m", "property": "piezoelectric response", "method": {"name": "r²SCAN, from the Berry phases and stresses of strained cells, the Born charges and the vibrations at Γ, at 0 K", "program": "dft", "known_error": "In our tests of r²SCAN on three crystals like wurtzite, d₃₃ was 2 to 20% from the measured one, and a soft crystal's coefficients, or those whose electrons' and atoms' parts largely cancel, can be much further off."}, "notes": ["The coefficients are the independent ones of one domain, in Voigt's notation, with x along a and y in the plane of a and b. e is for a held strain, and d for a free crystal. Both change sign in the inverted crystal.", "The remaining notes are on the crystal's structure and ground state.", "A real form can lie above another if it is made at high pressure or temperature. DFT can also misrank two forms, as r²SCAN puts rutile above anatase, and hcp Co above bcc.", "The gap in r²SCAN is typically 20 to 30% too narrow, by our tests."], "caution": "Some of these results are doubtful; see the notes after them.", "structure": {"cell": {"a": 5.191, "c": 5.387}, "sites": [["Zn", "1a", 0, 0, 0], ["Ga", "2f", 0.5, 0, 0.5], ["S", "4n", 0.2621, 0.2621, 0.2453]], "relaxed_in": "r²SCAN", "starting_structure": "a calculated one from the Materials Project"}, "values": {"largest_longitudinal_e_C_per_m2": 0.15, "largest_longitudinal_d_pC_per_N": 1.6, "largest_shear_d_pC_per_N": 3.0, "size_of_hydrostatic_d_pC_per_N": 0.0, "largest_longitudinal_g_mV_m_per_N": 20.1, "largest_thickness_coupling_k2_percent": 0.2, "largest_shear_thickness_coupling_k2_percent": 0.5, "largest_clamped_film_e31f_C_per_m2": 0.14, "largest_harvesting_figure_GPa": 0.23, "e_C_per_m2": {"e14": 0.14, "e36": 0.12}, "d_pC_per_N": {"d14": 3.0, "d36": 2.1}, "elastic_constants_GPa": {"C11": 89.1, "C12": 53.4, "C13": 39.9, "C33": 83.2, "C44": 44.7, "C66": 58.1}}, "ground_state": {"method": "r²SCAN", "program": "dft", "energy_above_hull_meV_per_atom": 9, "magnetic_order": "none"}, "notes_on_the_results": {"notes": ["The longitudinal e is largest in size along (x, y, z) = (0.58, 0.58, 0.58), at +0.15 C/m². Of that, −0.67 comes from the electrons with the atoms held, and +0.82 from the atoms' shifts, to which the vibration at 314 cm⁻¹ (78% S and 19% Ga, by kinetic energy) gives +0.43.", "A plate's most nearly longitudinal thickness vibration has a coupling k² of up to 0.2%, with the plate's normal along (x, y, z) = (0.55, 0.55, 0.62). Along it, the static permittivity with the cell held is 8.8, and the stiffness against stretching is 122 GPa. A shear thickness vibration's k² is up to 0.5%, with the normal along the lattice's [110]. Its motion is along (x, y, z) = (0.00, 0.00, 1.00), with an e of 0.14 C/m² in size and a stiffness at zero field of 44.7 GPa. The static permittivity along that normal is 9.1.", "In a film that its substrate holds in the plane, the transverse coefficient e₃₁,f, which is the charge on its faces for a stretch in the plane, is up to 0.14 C/m² in size, with the film's normal along a. With that normal, e₃₁,f is −0.14 C/m² for a stretch along (x, y, z) = (0.00, 0.71, −0.71), against +0.14 for one across that. Of the −0.14, +0.61 comes from the electrons with the atoms held, and −0.75 from the atoms' shifts, to which the vibration at 314 cm⁻¹ (78% S and 19% Ga, by kinetic energy) gives −0.56. The harvesting figure e₃₁,f²/ε is up to 0.23 GPa, with the normal along a, where the film's relative permittivity is 9.1.", "In size, the largest longitudinal d is 1.6 pC/N, along (x, y, z) = (0.58, 0.58, 0.58). The largest voltage coefficient g of a plate with electrodes on its faces, which is d over the free crystal's permittivity, both along its normal, is 20.1 mV m/N, along (x, y, z) = (0.57, 0.57, 0.59). The largest shear coefficient of any cut is 3.0 pC/N in size, with the field along a, and the shear in the plane normal to the field. The crystal isn't polar, so an equal pressure on all sides gives no polarisation.", "The electrons' and the atoms' parts largely cancel, so e and the figures that follow from it are rough.", "The remaining notes are on the crystal's structure and ground state.", "The crystal lies 9 meV per atom above another structure of this formula, one from the Materials Project in space group I-4."]}, "run_times": {"this_property": ["r²SCAN DFPT Γ-point phonons, permittivity and Born charges with their ground state (7 atoms, 96 k-points, further k-points of its own for the field's response): 44 s on 4 vCPUs (AMD EPYC 9R45).", "r²SCAN single point with Berry-phase polarisation, 5 runs (7 atoms, 5×5×5 k-mesh): 8 to 9 s each on 4 vCPUs (AMD EPYC), summing to 43 s.", "Together these used 5.8 vCPU-minutes."]}}